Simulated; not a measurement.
{"formula": "YAgAu", "space_group": "P4/mmm", "property": "relaxed structure and formation energy", "method": {"name": "r²SCAN", "program": "dft", "known_error": "On alloys and other crystals with few anions or none in our tests, it missed measured formation enthalpies by 0.05 eV per atom and volumes by 1.5% on average. Its competing phases and elements may have used any of our builds. Put on one zero, their energies agreed within 0.13 meV per atom in nine of ten, but about one magnetic run in fifty ended in another state."}, "notes": ["A learned potential took the relaxation's first steps, and DFT finished it. No distortion of lower symmetry was looked for, except any that an order of spins or orbitals brings, so the crystal may be unstable against one.", "The values with spin–orbit coupling rest on a further run, with no atom moved. All the others leave it out.", "The hull is built from a list of measured and predicted phases of these elements, in the same method. Most of those were relaxed by a learned potential and then loosely by DFT, which in a few left the potential's cell as it was.", "In our tests the cohesive energies of 22 transition metals missed by 0.4 eV per atom on average, and a compound carries its elements' errors in proportion.", "The states at the Fermi level are averaged over about 0.1 eV.", "A label such as Y1 counts that element's sites, in the structure's order.", "The formation energy is relative to hcp Y (ferromagnetic in r²SCAN, unlike the real metal; the moments lower that metal by about 40 meV per Y atom), fcc Ag and fcc Au."], "structure": {"cell": {"a": 3.725, "c": 9.088}, "sites": [["Y", "1a", 0, 0, 0], ["Y", "1d", 0.5, 0.5, 0.5], ["Ag", "2g", 0, 0, 0.3317], ["Au", "2h", 0.5, 0.5, 0.1677]], "relaxed_in": "r²SCAN", "before_relaxation": {"source": "a calculated one from the Open Quantum Materials Database", "space_group": "P4/mmm", "cell": {"a": 3.736, "c": 9.187}, "sites": [["Y", "1a", 0, 0, 0], ["Y", "1d", 0.5, 0.5, 0.5], ["Ag", "2g", 0, 0, 0.3314], ["Au", "2h", 0.5, 0.5, 0.1679]]}}, "values": {"formation_energy_eV_per_atom": -0.634, "energy_above_hull_meV_per_atom": 17, "cohesive_energy_eV_per_atom": 4.1, "band_gap_eV": 0.0, "states_at_fermi_level_per_eV_per_atom": 0.37, "unenhanced_sommerfeld_coefficient_mJ_per_K2_per_mol_of_atoms": 0.88, "density_g_per_cm3": 10.37, "volume_Å3_per_atom": 21.01, "magnetic_order": "none", "formation_energy_with_spin_orbit_eV_per_atom": -0.642, "band_gap_with_spin_orbit_eV": 0.0, "states_at_fermi_level_with_spin_orbit_per_eV_per_atom": 0.36, "dimensions_of_bonding": 3, "is_polar": false, "nearest_neighbours_Å": {"Y–Ag": 3.01, "Y–Au": 3.02}, "neighbours": {"Y1": "2 Ag at 3.01 Å and 8 Au at 3.04 Å", "Y2": "2 Au at 3.02 Å and 8 Ag at 3.05 Å", "Ag": "5 Y (1 at 3.01 and 4 at 3.05 Å), 4 Au at 3.03 Å and 1 Ag at 3.06 Å", "Au": "5 Y (1 at 3.02 and 4 at 3.04 Å), 4 Ag at 3.03 Å and 1 Au at 3.05 Å"}, "shortest_distances_of_other_pairs_Å": {"Y–Y": 3.72}, "lowest_mixture_of_other_formulas": [{"formula": "Y2AgAu3", "space_group": "P4mm", "share_of_atoms": 0.431, "formation_energy_eV_per_atom": -0.788, "structure_is_from": "OQMD"}, {"formula": "Y14Ag51", "space_group": "P-6", "share_of_atoms": 0.333, "formation_energy_eV_per_atom": -0.239, "structure_is_from": "the Materials Project"}, {"formula": "YAu", "space_group": "Cmcm", "share_of_atoms": 0.236, "formation_energy_eV_per_atom": -0.957, "structure_is_from": "the Materials Project"}], "energy_above_that_mixture_meV_per_atom": 11}, "notes_on_the_results": {"notes": ["The crystal lies 17 meV per atom above another structure of this formula, one from OQMD in space group Cmcm. That structure has a formation energy of −0.651 eV per atom and 21.1 Å³ per atom, and is listed with 6 atoms in its primitive cell. On its own mesh of k-points, that structure's gap is zero in r²SCAN.", "No lower state came from starting with parallel spins."]}, "run_times": {"relaxation_and_ground_state": ["The learned potential PET-MAD, first guess at the structure, which DFT may not use (6 atoms): 12 s on 4 vCPUs (AMD EPYC).", "r²SCAN single point, 5 runs (6 atoms): from 4 s (256 k-points, light settings) to 7 s (726 k-points) on 4 vCPUs (AMD EPYC), summing to 26 s.", "r²SCAN relaxation (6 atoms, 294 k-points, 4 steps): 7 s on 4 vCPUs (AMD EPYC).", "r²SCAN single point with band energies (6 atoms, 384 k-points, bands at 178 k-points): 7 s on 4 vCPUs (AMD EPYC).", "r²SCAN single point with density of states (6 atoms, 144 k-points, 1,152-point k-mesh for the density of states): 6 s on 4 vCPUs (AMD EPYC).", "r²SCAN+SOC single point with density of states (6 atoms, 144 k-points, 1,152-point k-mesh for the density of states): 8 s on 16 vCPUs (AMD EPYC).", "Together these used 6.0 vCPU-minutes."]}}